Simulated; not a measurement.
{"formula": "MgSnF4", "space_group": "C2/c", "property": "effective masses", "method": {"name": "r²SCAN without spin–orbit coupling or phonons, as the bare bands' conductivity masses, averaged over each edge's carriers at 300 K", "program": "The DFT code and BoltzTraP2 26.3.1", "known_error": "In our tests against HSE06 with spin–orbit coupling, r²SCAN's mean masses were 8% off for the electrons of 12 semiconductors and 13% off for the holes of nine, which were mostly too light."}, "notes": ["A carrier's mass is the harmonic mean over directions.", "The distance to the next band is the least at one k-point, among the states within 0.1 eV of the edge.", "Spin–orbit coupling on its heavy atoms can change the masses markedly.", "Coordinates of k are in the reciprocal axes of the conventional cell.", "The remaining notes are on the crystal's structure and ground state.", "The gap of a halide in r²SCAN is typically 25 to 35% too narrow, by our tests."], "caution": "The crystal's structure or ground state is in some doubt; see the notes after the results.", "structure": {"cell": {"a": 11.641, "b": 5.588, "c": 5.428, "beta": 109.65}, "sites": [["Mg", "4e", 0, 0.1736, 0.25], ["Sn", "4c", 0.25, 0.25, 0], ["F", "8f", 0.1007, 0.0724, 0.6237], ["F", "8f", 0.1268, 0.399, 0.2451]], "relaxed_in": "r²SCAN", "starting_structure": "a calculated one from the Alexandria database"}, "values": {"electron_mass_mₑ": 0.61, "electron_masses_by_direction_mₑ": {"at 9° from a": 0.52, "at 9° from the normal to the ab plane": 0.65, "along b": 0.68}, "electron_density_of_states_mass_mₑ": 0.6, "effective_density_of_conduction_states_at_300_K_per_cm3": 1.2e+19, "conduction_bottom_at": "zone-boundary point k = (1, 0, 0)", "distance_to_the_next_conduction_band_eV": 0.69, "hole_mass_mₑ": 2.8, "hole_masses_by_direction_mₑ": {"at 5° from the normal to the ab plane": 1.9, "along b": 2.8, "at 5° from a": 5.7}, "hole_density_of_states_mass_mₑ": 4.5, "effective_density_of_valence_states_at_300_K_per_cm3": 2.4e+20, "valence_top_at": "near k = (0.5, 0, 0.12)", "distance_to_the_next_valence_band_eV": 0.6}, "ground_state": {"method": "r²SCAN", "program": "dft", "energy_above_hull_meV_per_atom": 133, "magnetic_order": "none"}, "notes_on_the_results": {"notes": ["The remaining notes are on the crystal's structure and ground state.", "Another structure of this formula, one from Alexandria in space group P-1, lies 105 meV per atom below the crystal."]}, "run_times": {"this_property": ["r²SCAN single point with band energies, 2 runs (12 atoms, 60 k-points): 6 s (bands at 1 k-point) and 13 s (bands at 95 k-points) on 4 vCPUs (AMD EPYC).", "r²SCAN single point with band energies, 4 runs (12 atoms, 60 k-points): from 8 s to 11 s (both of those: bands at 320 k-points) on 16 vCPUs (AMD EPYC), summing to 38 s.", "BoltzTraP2, band interpolation and Boltzmann transport (12 atoms, 4 bands, 591 irreducible k-points): 10 s on 4 vCPUs (AMD EPYC).", "Together these used 12 vCPU-minutes."]}}